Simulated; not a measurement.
{"formula": "AgI", "space_group": "P6_3mc", "property": "band gap", "method": {"name": "HSE06, without phonons or spin–orbit coupling, but for the values that name the coupling", "program": "dft", "known_error": "In our tests on 80 compounds of Cu or Ag, HSE06 missed the measured gap by 0.35 eV on average, and was usually too narrow."}, "notes": ["The change that spin–orbit coupling makes to the gap is from HSE06 made self-consistent with it.", "The remaining notes are on the crystal's structure and ground state.", "A real form can lie above another if it is made at high pressure or temperature. DFT can also misrank two forms, as r²SCAN puts rutile above anatase, and hcp Co above bcc."], "values": {"band_gap_eV": 2.53, "gap_type": "direct", "valence_top_at": "Γ", "conduction_bottom_at": "Γ", "least_direct_gap_eV": 2.53, "band_gap_with_spin_orbit_eV": 2.25, "least_direct_gap_with_spin_orbit_eV": 2.25}, "measured": ["Measured: band gap 2.8 eV (wurtzite, 300 K).", "Measured: band gap 2.8 eV."], "structure": {"cell": {"a": 4.605, "c": 7.539}, "sites": [["Ag", "2b", "1/3", "2/3", 0], ["I", "2b", "1/3", "2/3", 0.3742]], "relaxed_in": "r²SCAN+rVV10", "starting_structure": "a measured one from the Crystallography Open Database"}, "ground_state": {"method": "r²SCAN+rVV10", "program": "dft", "energy_above_hull_meV_per_atom": 22, "band_gap_eV": 1.79, "band_gap_with_spin_orbit_eV": 1.57, "magnetic_order": "none"}, "notes_on_the_results": {"notes": ["The remaining notes are on the crystal's structure and ground state.", "The crystal lies 22 meV per atom above another structure of this formula, one from the Materials Project in space group P6_3mc too but with its atoms arranged differently."]}, "run_times": {"this_property": ["HSE06 single point with band energies (4 atoms, 75 k-points, bands at 1 k-point): 19 s on 16 vCPUs (AMD EPYC).", "HSE06 single point (4 atoms, 48 k-points): 9 s on 16 vCPUs (AMD EPYC).", "HSE06+SOC single point (4 atoms, 48 k-points): 45 s on 16 vCPUs (AMD EPYC).", "Together these used 19 vCPU-minutes."]}}